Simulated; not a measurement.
{"formula": "NH4VO2(HPO4)", "space_group": "Pca2_1", "property": "orbital make-up of the electronic states", "method": {"name": "r²SCAN+rVV10, with Löwdin's projections of the states", "program": "our DFT code", "known_error": "In our tests on 61 crystals, our DFT code and VASP agreed within 0.05 eV on a centre and 1 point on a share nine times in ten, but another choice of orbitals often changes a share by 10 to 60% of itself, and typically moves a centre by 0.1 eV, or by 0.3 for an early metal's d and 0.7 for a metal's p."}, "notes": ["Our DFT code projects the states on free atoms' orbitals, made orthogonal by Löwdin's method, and our own script averages over energy, so counts and shares are approximate.", "A shell's centre is the mean energy of the middle 80% of its filled states, over all its element's atoms, and its marks are the means around their 10% and 90% points. Its count includes its share of the bonds, so a formally empty shell has one too.", "What a shell has below the lowest energy that is counted, as in the 2s bands of N, O and F, is left out, so its count can be short.", "Energies are from the valence-band top, and states are counted down to −12 eV. A shell may have gaps between its marks, so its centre is a mean and needn't be a level. Weight in a distant band can pull a mark far out, and the centre too.", "The shares of the highest filled and the lowest empty state are means over any states that are degenerate with them. Those within 0.3 eV can differ, since a flatter band nearby can outweigh that state.", "The rest of the states lies in shells that aren't named, such as most elements' outer s, or in no orbital, as between the atoms. Most metals' empty p shells aren't projected on, so their neighbours' counts and shares take in part of that weight.", "The remaining notes are on the crystal's structure and ground state.", "In our tests on thirteen oxides of pentavalent V, the gap in r²SCAN was from 13% narrower than the measured one to 30% wider, and more often wider."], "values": {"filled_shells": {"N 2p": {"electrons_per_atom": 4.2, "centre_eV": -6.4, "lower_mark_eV": -6.9, "upper_mark_eV": -4.1}, "H 1s": {"electrons_per_atom": 0.4, "centre_eV": -6.57, "lower_mark_eV": -7.8, "upper_mark_eV": -5.5}, "V 3d": {"electrons_per_atom": 2.9, "centre_eV": -3.06, "lower_mark_eV": -5.0, "upper_mark_eV": -1.4}, "P 3p": {"electrons_per_atom": 1.1, "centre_eV": -4.92, "lower_mark_eV": -7.1, "upper_mark_eV": -2.1}, "O 2p": {"electrons_per_atom": 4.9, "centre_eV": -2.39, "lower_mark_eV": -6.0, "upper_mark_eV": -0.4}}, "shares_within_0.3_eV_of_the_valence_band_top_percent": {"O 2p": 97, "V 3d": 1, "N 2p": 1, "the rest": 1}, "shares_within_0.3_eV_of_the_conduction_band_bottom_percent": {"V 3d": 79, "O 2p": 18, "the rest": 2}, "shares_of_the_highest_filled_state_percent": {"O 2p": 98, "N 2p": 1, "the rest": 1}, "shares_of_the_lowest_empty_state_percent": {"V 3d": 82, "O 2p": 16, "the rest": 2}}, "structure": {"cell": {"a": 6.753, "b": 8.59, "c": 9.129}, "sites": [["N", "4a", 0.2277, 0.2035, 0], ["H", "4a", 0.1232, 0.1801, 0.4903], ["H", "4a", 0.1631, 0.2256, 0.9004], ["H", "4a", 0.1618, 0.1067, 0.0448], ["H", "4a", 0.2101, 0.2981, 0.0682], ["H", "4a", 0.2257, 0.9082, 0.9039], ["V", "4a", 0.0337, 0.5193, 0.7616], ["P", "4a", 0.1857, 0.8081, 0.1937], ["O", "4a", 0.019, 0.7034, 0.2545], ["O", "4a", 0.0405, 0.5461, 0.9333], ["O", "4a", 0.1203, 0.7132, 0.6816], ["O", "4a", 0.1265, 0.8841, 0.0516], ["O", "4a", 0.2097, 0.4474, 0.2075], ["O", "4a", 0.2177, 0.9428, 0.3065]], "relaxed_in": "r²SCAN+rVV10", "starting_structure": "a measured one from the Crystallography Open Database"}, "ground_state": {"method": "r²SCAN+rVV10", "program": "our DFT code", "energy_above_hull_meV_per_atom": 6, "magnetic_order": "none"}, "run_times": {"this_property": ["Our DFT code, r²SCAN+rVV10 single point with density of states (56 atoms, 36 k-points, 336-point k-mesh for the density of states): 3.0 min on 16 vCPUs (AMD EPYC)."]}}